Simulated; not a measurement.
{"material": "La₂Sn₅ on GaN(10-10)", "family": "contacts to nitride semiconductors", "design": {"semiconductor": "GaN", "face": "(10-10)", "contact": "La2Sn5"}, "name": "La₂Sn₅ on GaN(10-10)", "semiconductor": "GaN", "semiconductor_face": "(10-10)", "contact": "La2Sn5", "contact_structure": "relaxed from COD 1563209", "contact_space_group": "Cmmm", "spin": "none, so any magnetic order is left out", "terminating_element": null, "segregated_element": null, "method": "Periodic cells of alternating semiconductor and contact, each with two interfaces and its own orientation of the contact, which takes the strain. The learned potential PET-MAD chose each cell's endings and arrangement. Our DFT code then relaxed all but the semiconductor's middle in r²SCAN (PAW, 480 eV). A barrier joins r²SCAN's Fermi level to the bulk's HSE06 band edges through the electrostatic potential in that middle, with spin–orbit coupling in the valence edge. It and the interface energy are means of the cell's two interfaces. The interface energy is against the bulk semiconductor and the strained contact, whose strain energy is the learned potential's, at the chemical potentials given, which are in the middle of any range that is left free, and against the pure element for any added atoms. That with no reservoir has each cell at the potentials that favour it least, of those that the two crystals allow. A relaxation has settled once its forces are under 0.12 eV/Å and the next step promises under 0.03 eV, or once they are under 0.35 eV/Å and two steps have gained under 0.03 eV.", "check_against_measurements": {"summary": "This method failed its comparison with measurements on such contacts. Against published electron barriers of 13 contacts on GaN and AlN, it was 1.16 eV off (root mean square), though studies of n-type and p-type layers differ by more than that among themselves. Within one study, the difference between two contacts was 1.00 eV off, which is worse than the 0.42 eV of predicting none. AlGaN₂, BN, most compounds and interface energies are unchecked. That comparison came before the search was made to favour stoichiometric faces, and a rerun of most of its cases was still worse than predicting none. The calculated gaps of GaN and AlN are 3.15 and 5.61 eV, against a measured 3.43 (Liu et al., MRS Proceedings) and 6.02 (Physical Review B 82, 075208, 2010). So these values are this method's, and aren't known to be a real contact's.", "properties": {}}, "notes": ["with one cell, the barrier is that of the arrangement found, and another search could give a different one", "every interface is clean and at 0 K; the search lets the outer 3 to 4 Å of each crystal mix, which for a reactive metal can take up most or all of the contact, as that may be only 11 Å thick", "the search is short and can miss the lowest arrangement, and the barriers have no image lowering or band bending", "the k-mesh is shifted to leave out the zone's centre, so states at a band's very edge aren't sampled; a negative barrier means that the Fermi level lies in the band, and its size is rough", "VASP supplied the band edges' small steps from the k-mesh to the true extrema, and the spin–orbit shift", "in choosing the cells, any more or less N than a stoichiometric face has was priced at whichever end of the semiconductor's range of chemical potentials favours it least"], "electron_barrier_eV": 0.78, "hole_barrier_eV": 2.37, "hse06_band_gap_eV": 3.15, "interface_energy_J_per_m2": 1.06, "interface_energy_with_no_reservoir_J_per_m2": 1.56, "values_are": "means over the cells", "cells_without_a_result": 0, "barrier_standard_error_eV": 0.27, "barrier_standard_error_is": "from the 0.27 eV by which such a contact's cells usually scatter", "chemical_potentials_against_the_elements_eV": {"Ga": -0.65, "N": -0.65, "La": -1.29, "Sn": -0.51}, "cells": [{"contact_face": "(010)", "contact_strains_percent": [4.8, -3.7], "area_angstrom2": 66.2, "formula": "Ga64La12N64Sn22", "electron_barrier_eV": 0.78, "hole_barrier_eV": 2.37, "interface_energy_J_per_m2": 1.06, "k_mesh": [4, 4, 1], "largest_force_eV_per_angstrom": 0.037, "relaxation_settled": true, "thickest_mixed_layer_angstrom": 0.0, "contact_atoms": 34, "contact_atoms_over_3.6_angstrom_from_the_semiconductors": 24, "structure_from_the_learned_potential": {"lattice_angstrom": [[-6.377, 0.0, 0.0], [-3.188, -10.388, 0.0], [1.587, -4.295, 37.762]], "species": ["Sn", "Sn", "Sn", "Sn", "Sn", "Sn", "Sn", "Sn", "La", "La", "La", "N", "N", "N", "Ga", "N", "Ga", "Ga", "Ga", "N", "Ga", "N", "Ga", "Ga", "N", "N", "Ga", "N", "Ga", "Ga", "N", "N", "Ga", "Ga", "N", "N", "N", "N", "N", "Ga", "Ga", "Ga", "Ga", "Ga", "N", "Ga", "N", "Ga", "N", "Ga", "N", "Ga", "N", "Ga", "N", "Ga", "N", "Ga", "N", "Ga", "N", "Ga", "N", "Ga", "N", "Ga", "N", "Ga", "N", "Ga", "N", "Ga", "N", "Ga", "N", "Ga", "N", "Ga", "N", "Ga", "N", "Ga", "N", "Ga", "N", "Ga", "N", "Ga", "N", "Ga", "N", "Ga", "N", "Ga", "N", "Ga", "N", "Ga", "N", "Ga", "N", "Ga", "N", "Ga", "N", "Ga", "N", "Ga", "Ga", "Ga", "Ga", "N", "N", "N", "N", "N", "Ga", "Ga", "N", "N", "Ga", "Ga", "N", "Ga", "N", "N", "Ga", "Ga", "Ga", "N", "N", "Ga", "Ga", "N", "Ga", "Ga", "N", "N", "N", "La", "La", "La", "Sn", "Sn", "Sn", "Sn", "Sn", "Sn", "Sn", "Sn", "La", "La", "La", "Sn", "Sn", "Sn", "Sn", "Sn", "Sn", "La", "La", "La"], "cartesian_positions_angstrom": [[-7.884, -7.69, -14.933], [-4.66, -7.409, -14.921], [-1.465, -3.855, -14.684], [-4.84, -3.977, -14.74], [-1.474, -0.658, -14.64], [-4.841, -0.56, -14.654], [-3.156, -5.389, -12.678], [-6.335, -9.525, -12.497], [-6.364, -6.281, -12.37], [-3.16, -8.592, -12.128], [-3.229, -2.271, -12.044], [-4.78, -7.16, -10.203], [-7.974, -7.165, -10.203], [-1.668, -2.005, -10.121], [-1.668, -0.079, -10.104], [-4.722, -2.001, -10.114], [-4.705, -0.074, -10.095], [-4.698, -5.216, -10.062], [-1.675, -5.219, -10.062], [-3.189, -9.743, -9.346], [-6.384, -2.597, -9.309], [-6.377, -4.569, -9.29], [-6.376, -7.803, -9.248], [-3.19, -7.751, -9.187], [-6.374, -9.752, -9.133], [-3.187, -4.55, -9.101], [-3.188, -2.601, -9.048], [-6.379, -1.974, -7.417], [-6.377, -0.019, -7.383], [-6.377, -5.208, -7.369], [-6.377, -7.159, -7.392], [-3.189, -7.165, -7.356], [-3.188, 0.001, -7.301], [-3.188, -5.214, -7.272], [-3.19, -1.948, -7.273], [-7.991, -9.751, -6.45], [-4.763, -9.751, -6.449], [-1.577, -4.558, -6.437], [-4.8, -4.557, -6.437], [-7.961, -7.796, -6.44], [-4.792, -7.796, -6.44], [-4.81, -2.597, -6.424], [-1.568, -2.597, -6.423], [-1.588, -5.197, -4.583], [-7.97, -7.153, -4.613], [-4.788, -5.197, -4.583], [-4.784, -7.152, -4.613], [-7.977, -10.388, -4.589], [-4.79, -1.955, -4.602], [-4.776, -10.388, -4.589], [-1.588, -1.955, -4.601], [-3.188, -7.789, -3.682], [-3.188, -9.746, -3.682], [-6.377, -7.789, -3.682], [-6.377, -9.746, -3.682], [-6.377, -2.595, -3.682], [-6.377, -4.552, -3.682], [-3.188, -2.595, -3.682], [-3.188, -4.552, -3.682], [-6.377, -5.192, -1.841], [-6.377, -7.148, -1.841], [-3.188, -5.192, -1.841], [-3.188, -7.148, -1.841], [-6.377, -10.386, -1.841], [-3.188, -1.955, -1.841], [-3.188, -10.386, -1.841], [-6.377, -1.955, -1.841], [-7.971, -7.789, -0.92], [-7.971, -9.746, -0.92], [-4.783, -7.789, -0.92], [-4.783, -9.746, -0.92], [-4.783, -2.595, -0.92], [-4.783, -4.552, -0.92], [-1.594, -2.595, -0.92], [-1.594, -4.552, -0.92], [-4.783, -5.192, 0.92], [-4.783, -7.148, 0.92], [-1.594, -5.192, 0.92], [-7.971, -7.148, 0.92], [-4.783, -10.386, 0.92], [-1.594, -1.955, 0.92], [-7.971, -10.386, 0.92], [-4.783, -1.955, 0.92], [-6.377, -7.789, 1.841], [-6.377, -9.746, 1.841], [-3.188, -7.789, 1.841], [-3.188, -9.746, 1.841], [-3.188, -2.595, 1.841], [-3.188, -4.552, 1.841], [-6.377, -2.595, 1.841], [-6.377, -4.552, 1.841], [-3.188, -5.192, 3.682], [-3.188, -7.148, 3.682], [-6.377, -5.192, 3.682], [-6.377, -7.148, 3.682], [-3.188, -10.386, 3.682], [-6.377, -1.955, 3.682], [-6.377, -10.386, 3.682], [-3.188, -1.955, 3.682], [-4.788, -7.792, 4.583], [-4.784, -9.748, 4.612], [-7.964, -7.792, 4.583], [-7.97, -9.748, 4.612], [-1.588, -2.594, 4.59], [-1.588, -4.55, 4.601], [-4.788, -2.595, 4.59], [-4.79, -4.55, 4.602], [-7.945, -5.187, 6.424], [-4.81, -5.187, 6.425], [-1.604, 0.001, 6.439], [-4.771, 0.0, 6.439], [-4.799, -7.147, 6.436], [-7.953, -7.147, 6.437], [-1.574, -1.953, 6.45], [-4.801, -1.953, 6.45], [-3.19, -4.538, 7.275], [-3.188, -7.801, 7.27], [-3.186, -2.588, 7.303], [-3.188, -9.753, 7.352], [-6.376, -9.748, 7.393], [-6.375, -7.796, 7.368], [-6.376, -2.606, 7.385], [-6.379, -4.562, 7.418], [-3.188, -5.186, 9.052], [-3.187, -7.135, 9.098], [-3.185, -1.95, 9.134], [-6.376, 0.052, 9.179], [-3.185, -0.002, 9.249], [-6.384, -5.182, 9.31], [-6.375, -7.153, 9.288], [-6.376, -1.939, 9.346], [-8.052, -7.805, 10.054], [-4.696, -7.803, 10.06], [-4.722, -4.584, 10.117], [-4.704, -2.655, 10.103], [-1.668, -2.663, 10.109], [-1.668, -4.591, 10.126], [-7.972, -9.748, 10.203], [-4.777, -9.746, 10.202], [-3.234, -4.844, 12.05], [-6.366, -0.772, 12.104], [-6.381, -8.86, 12.371], [-3.16, -1.716, 12.495], [-3.171, -7.957, 12.686], [-4.845, -3.118, 14.673], [-1.482, -3.222, 14.649], [-4.851, -6.545, 14.762], [-7.844, -6.417, 14.689], [-4.664, -9.968, 14.917], [-4.717, 0.127, 14.933], [-3.194, -4.837, 17.064], [-6.391, -1.461, 17.182], [-6.409, -8.288, 17.134], [-6.391, -4.885, 17.927], [-3.205, -1.386, 17.94], [-3.206, -8.34, 17.914], [-1.606, -3.132, 19.883], [-7.995, -10.073, 19.892], [-4.791, -6.59, 19.811], [-7.985, -6.554, 20.715], [-4.79, -3.212, 20.618], [-4.814, -10.005, 20.642]]}, "structure_relaxed_in_r2scan": {"lattice_angstrom": [[-6.377, 0.0, 0.0], [-3.188, -10.388, 0.0], [1.6, -4.296, 37.817]], "species": ["Sn", "Sn", "Sn", "Sn", "Sn", "Sn", "Sn", "Sn", "La", "La", "La", "N", "N", "N", "Ga", "N", "Ga", "Ga", "Ga", "N", "Ga", "N", "Ga", "Ga", "N", "N", "Ga", "N", "Ga", "Ga", "N", "N", "Ga", "Ga", "N", "N", "N", "N", "N", "Ga", "Ga", "Ga", "Ga", "Ga", "N", "Ga", "N", "Ga", "N", "Ga", "N", "Ga", "N", "Ga", "N", "Ga", "N", "Ga", "N", "Ga", "N", "Ga", "N", "Ga", "N", "Ga", "N", "Ga", "N", "Ga", "N", "Ga", "N", "Ga", "N", "Ga", "N", "Ga", "N", "Ga", "N", "Ga", "N", "Ga", "N", "Ga", "N", "Ga", "N", "Ga", "N", "Ga", "N", "Ga", "N", "Ga", "N", "Ga", "N", "Ga", "N", "Ga", "N", "Ga", "N", "Ga", "N", "Ga", "Ga", "Ga", "Ga", "N", "N", "N", "N", "N", "Ga", "Ga", "N", "N", "Ga", "Ga", "N", "Ga", "N", "N", "Ga", "Ga", "Ga", "N", "N", "Ga", "Ga", "N", "Ga", "Ga", "N", "N", "N", "La", "La", "La", "Sn", "Sn", "Sn", "Sn", "Sn", "Sn", "Sn", "Sn", "La", "La", "La", "Sn", "Sn", "Sn", "Sn", "Sn", "Sn", "La", "La", "La"], "cartesian_positions_angstrom": [[-7.908, -7.678, -14.906], [-4.696, -7.373, -14.933], [-1.52, -3.834, -14.774], [-4.82, -3.945, -14.799], [-1.532, -0.738, -14.704], [-4.826, -0.638, -14.702], [-3.18, -5.367, -12.711], [-6.349, -9.549, -12.52], [-6.391, -6.265, -12.37], [-3.188, -8.577, -12.168], [-3.235, -2.289, -12.022], [-4.778, -7.162, -10.207], [-7.973, -7.165, -10.214], [-1.671, -1.991, -10.104], [-1.672, -0.054, -10.118], [-4.722, -1.983, -10.095], [-4.697, -0.039, -10.12], [-4.695, -5.191, -10.107], [-1.678, -5.188, -10.096], [-3.187, -9.734, -9.319], [-6.384, -2.589, -9.315], [-6.375, -4.556, -9.265], [-6.374, -7.792, -9.261], [-3.188, -7.734, -9.206], [-6.371, -9.737, -9.11], [-3.189, -4.538, -9.095], [-3.192, -2.587, -9.042], [-6.379, -1.962, -7.402], [-6.376, -0.009, -7.404], [-6.376, -5.196, -7.388], [-6.377, -7.146, -7.386], [-3.188, -7.155, -7.354], [-3.187, 0.012, -7.305], [-3.189, -5.206, -7.289], [-3.19, -1.937, -7.257], [-7.992, -9.744, -6.441], [-4.759, -9.744, -6.44], [-1.577, -4.551, -6.431], [-4.8, -4.551, -6.43], [-7.961, -7.79, -6.45], [-4.792, -7.79, -6.451], [-4.811, -2.593, -6.428], [-1.569, -2.593, -6.427], [-1.588, -5.196, -4.594], [-7.97, -7.151, -4.605], [-4.789, -5.196, -4.593], [-4.783, -7.151, -4.605], [-7.978, -10.386, -4.599], [-4.79, -1.953, -4.591], [-4.775, -10.386, -4.598], [-1.588, -1.953, -4.59], [-3.188, -7.789, -3.682], [-3.188, -9.746, -3.682], [-6.377, -7.789, -3.682], [-6.377, -9.746, -3.682], [-6.377, -2.595, -3.682], [-6.377, -4.552, -3.682], [-3.188, -2.595, -3.682], [-3.188, -4.552, -3.682], [-6.377, -5.192, -1.841], [-6.377, -7.148, -1.841], [-3.188, -5.192, -1.841], [-3.188, -7.148, -1.841], [-6.377, -10.386, -1.841], [-3.188, -1.955, -1.841], [-3.188, -10.386, -1.841], [-6.377, -1.955, -1.841], [-7.971, -7.789, -0.92], [-7.971, -9.746, -0.92], [-4.783, -7.789, -0.92], [-4.783, -9.746, -0.92], [-4.783, -2.595, -0.92], [-4.783, -4.552, -0.92], [-1.594, -2.595, -0.92], [-1.594, -4.552, -0.92], [-4.783, -5.192, 0.92], [-4.783, -7.148, 0.92], [-1.594, -5.192, 0.92], [-7.971, -7.148, 0.92], [-4.783, -10.386, 0.92], [-1.594, -1.955, 0.92], [-7.971, -10.386, 0.92], [-4.783, -1.955, 0.92], [-6.377, -7.789, 1.841], [-6.377, -9.746, 1.841], [-3.188, -7.789, 1.841], [-3.188, -9.746, 1.841], [-3.188, -2.595, 1.841], [-3.188, -4.552, 1.841], [-6.377, -2.595, 1.841], [-6.377, -4.552, 1.841], [-3.188, -5.192, 3.682], [-3.188, -7.148, 3.682], [-6.377, -5.192, 3.682], [-6.377, -7.148, 3.682], [-3.188, -10.386, 3.682], [-6.377, -1.955, 3.682], [-6.377, -10.386, 3.682], [-3.188, -1.955, 3.682], [-4.789, -7.792, 4.594], [-4.783, -9.747, 4.603], [-7.964, -7.792, 4.594], [-7.97, -9.747, 4.603], [-1.586, -2.595, 4.598], [-1.588, -4.55, 4.591], [-4.79, -2.595, 4.599], [-4.79, -4.55, 4.593], [-7.946, -5.189, 6.429], [-4.811, -5.188, 6.432], [-1.603, 0.001, 6.447], [-4.77, 0.0, 6.448], [-4.8, -7.147, 6.432], [-7.952, -7.147, 6.432], [-1.568, -1.952, 6.439], [-4.802, -1.953, 6.441], [-3.19, -4.536, 7.264], [-3.187, -7.8, 7.29], [-3.184, -2.586, 7.303], [-3.187, -9.75, 7.345], [-6.375, -9.743, 7.383], [-6.376, -7.793, 7.388], [-6.375, -2.607, 7.404], [-6.381, -4.56, 7.406], [-3.185, -5.182, 9.054], [-3.183, -7.135, 9.098], [-3.174, -1.945, 9.105], [-6.374, 0.056, 9.191], [-3.182, -0.002, 9.258], [-6.394, -5.184, 9.322], [-6.374, -7.152, 9.27], [-6.371, -1.943, 9.317], [-8.05, -7.796, 10.1], [-4.692, -7.793, 10.092], [-4.727, -4.578, 10.095], [-4.689, -2.636, 10.104], [-1.669, -2.651, 10.131], [-1.675, -4.588, 10.121], [-7.973, -9.768, 10.199], [-4.772, -9.754, 10.198], [-3.296, -4.868, 12.054], [-6.348, -0.768, 12.131], [-6.354, -8.837, 12.392], [-3.116, -1.732, 12.488], [-3.128, -7.967, 12.712], [-4.856, -3.169, 14.686], [-1.537, -3.252, 14.676], [-4.789, -6.558, 14.823], [-7.863, -6.379, 14.745], [-4.668, -9.956, 14.929], [-4.701, 0.082, 14.905], [-3.223, -4.837, 17.147], [-6.427, -1.464, 17.158], [-6.472, -8.33, 17.115], [-6.421, -4.898, 17.946], [-3.252, -1.387, 17.987], [-3.281, -8.37, 17.889], [-1.627, -3.117, 19.886], [-8.047, -10.079, 19.88], [-4.836, -6.6, 19.836], [-8.03, -6.594, 20.628], [-4.813, -3.201, 20.694], [-4.858, -10.027, 20.683]]}}], "notes_on_the_results": {"notes": ["the search could add or remove atoms at the chemical potentials given, as if from a reservoir, and the interface energy includes what that gained; had the two crystals been their only source, with pure elements left over, the same cells would give 1.56 J/m², or less if those elements reacted in turn"]}, "run_times": ["structure search with the learned potential PET-MAD (162 atoms): 1,213 s on 16 vCPUs (AMD EPYC).", "r²SCAN relaxation in our DFT code (162 atoms): 314 s on 16 vCPUs (AMD EPYC).", "r²SCAN single point in our DFT code (162 atoms): 1,212 s on 16 vCPUs (AMD EPYC)."]}